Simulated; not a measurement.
{"formula": "Ba4AgAu", "space_group": "P4/mmm", "property": "magnetic ground state among collinear orders", "method": {"name": "r²SCAN", "program": "dft", "known_error": "On metals with no moment on V to Ni or in an f shell in our tests, it told rightly whether a magnet has a net moment or is an antiferromagnet in 4 of 7, gave moments to 7 of 18 that have no magnetic order, and made weak magnets' moments several times too large. Its competing phases and elements may have used any of our builds. Put on one zero, their energies agreed within 0.13 meV per atom in nine of ten, but about one magnetic run in fifty ended in another state."}, "notes": ["The moments are spins alone, and a site's is that within a sphere whose radius is about 0.4 of its atom's shortest bond.", "The values with spin–orbit coupling rest on a further run, with no atom moved and the spins started along c. All the others leave it out.", "r²SCAN can give a metal moments that are too large, or that the real one lacks, and can choose the wrong order."], "caution": "Some of these results are doubtful; see the notes after them.", "structure": {"cell": {"a": 5.687, "c": 8.009}, "sites": [["Ba", "4i", 0, 0.5, 0.2586], ["Ag", "1a", 0, 0, 0], ["Au", "1d", 0.5, 0.5, 0.5]], "relaxed_in": "r²SCAN", "starting_structure": "a calculated one from the Alexandria database"}, "values": {"magnetic_order": "ferromagnetic", "kind_of_order_is_decided_in_this_method": false, "net_moment_μB_per_formula_unit": 0.25, "magnetisation_T": 0.011, "site_moments_μB": {"Ag": -0.05, "Au": 0.12}, "spin_polarisation_at_fermi_level_percent": -15, "with_spin_orbit": {"net_spin_moment_μB_per_formula_unit": 0.38}, "without_it_on_the_same_k_points": {"net_spin_moment_μB_per_formula_unit": 0.31}, "list_of_orders": [{"order": "parallel spins", "energy_meV_per_magnetic_atom": 0}, {"order": "no moments", "energy_meV_per_magnetic_atom": 48}]}, "ground_state": {"method": "r²SCAN", "program": "dft", "energy_above_hull_meV_per_atom": 53}, "notes_on_the_results": {"notes": ["By their coarse meshes of k-points, the list's energies can be several meV off.", "The polarisation is averaged over about 0.1 eV, and is negative since it favours the minority spin.", "The crystal's relaxation began in space group C2/m with 6 atoms in the primitive cell, and ended within 0.03 Å of the higher symmetry of space group P4/mmm.", "The magnetic order is undecided, since no order with opposed spins was tried. The values are for parallel spins.", "This is the lowest state found from two collinear starts. The list's distances and energies, per Au, are from rougher runs with fewer k-points, on the structure relaxed from parallel spins. With the two compared states relaxed and with the full k-points, the best other state lies 38 meV per Au higher."]}}